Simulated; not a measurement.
{"formula": "HgSb4S8", "space_group": "C2/c", "property": "electric field gradients and quadrupole couplings", "method": {"name": "r²SCAN+rVV10", "program": "dft", "known_error": "These runs use's own PAW data, which differ from the ground state's."}, "notes": ["The gradients are for atoms at rest. Vzz is the tensor's principal value of largest size. A coupling is the size of eQVzz/h, for the isotope's tabulated quadrupole moment Q (Stone, IAEA, INDC(NDS)-0833, 2021). A site's number counts its element's sites in the structure's order.", "Spin–orbit coupling is left out, which can move the gradients at and beside Hg and Sb. In our tests it moved some heavy elements' by next to nothing, and Bi's in Bi₂Se₃ by over half.", "The remaining notes are on the crystal's structure and ground state.", "The gap in r²SCAN+rVV10 is typically 20 to 30% too narrow, by our tests."], "caution": "Some of these results are doubtful; see the notes after them.", "values": {"sites": {"Hg1": {"Vzz_1e21_V_per_m2": -68.4, "asymmetry": 0.08, "Vzz_axis": "towards a neighbouring S", "isotope": "201Hg", "quadrupole_coupling_size_MHz": 640, "highest_NQR_line_MHz": 321}, "Hg2": {"Vzz_1e21_V_per_m2": -68.5, "asymmetry": 0.08, "Vzz_axis": "towards a neighbouring S", "isotope": "201Hg", "quadrupole_coupling_size_MHz": 641, "highest_NQR_line_MHz": 321}, "Sb1": {"Vzz_1e21_V_per_m2": -21.7, "asymmetry": 0.08, "isotope": "121Sb", "quadrupole_coupling_size_MHz": 285, "highest_NQR_line_MHz": 85.5}, "Sb2": {"Vzz_1e21_V_per_m2": -21.8, "asymmetry": 0.09, "isotope": "121Sb", "quadrupole_coupling_size_MHz": 286, "highest_NQR_line_MHz": 85.6}, "Sb3": {"Vzz_1e21_V_per_m2": -20.7, "asymmetry": 0.08, "isotope": "121Sb", "quadrupole_coupling_size_MHz": 272, "highest_NQR_line_MHz": 81.5}, "Sb4": {"Vzz_1e21_V_per_m2": -20.5, "asymmetry": 0.09, "isotope": "121Sb", "quadrupole_coupling_size_MHz": 269, "highest_NQR_line_MHz": 80.7}, "S1": {"Vzz_1e21_V_per_m2": 7.71, "asymmetry": 0.33, "isotope": "33S", "quadrupole_coupling_size_MHz": 12.9, "highest_NQR_line_MHz": 6.58}, "S2": {"Vzz_1e21_V_per_m2": 7.73, "asymmetry": 0.38, "isotope": "33S", "quadrupole_coupling_size_MHz": 13.0, "highest_NQR_line_MHz": 6.64}, "S3": {"Vzz_1e21_V_per_m2": 9.22, "asymmetry": 0.38, "isotope": "33S", "quadrupole_coupling_size_MHz": 15.5, "highest_NQR_line_MHz": 7.92}, "S4": {"Vzz_1e21_V_per_m2": 9.24, "asymmetry": 0.4, "isotope": "33S", "quadrupole_coupling_size_MHz": 15.5, "highest_NQR_line_MHz": 7.95}, "S5": {"Vzz_1e21_V_per_m2": 6.86, "asymmetry": 0.72, "isotope": "33S", "quadrupole_coupling_size_MHz": 11.5, "highest_NQR_line_MHz": 6.23}, "S6": {"Vzz_1e21_V_per_m2": 6.74, "asymmetry": 0.84, "isotope": "33S", "quadrupole_coupling_size_MHz": 11.3, "highest_NQR_line_MHz": 6.29}, "S7": {"Vzz_1e21_V_per_m2": 21.0, "asymmetry": 0.27, "isotope": "33S", "quadrupole_coupling_size_MHz": 35.3, "highest_NQR_line_MHz": 17.9}, "S8": {"Vzz_1e21_V_per_m2": 21.1, "asymmetry": 0.24, "isotope": "33S", "quadrupole_coupling_size_MHz": 35.3, "highest_NQR_line_MHz": 17.8}}}, "structure": {"cell": {"a": 21.714, "b": 3.926, "c": 30.305, "beta": 104.1}, "sites": [["Hg", "4a", 0, 0, 0], ["Hg", "4e", 0, 0.5022, 0.25], ["Sb", "8f", 0.0745, 0.0202, 0.8693], ["Sb", "8f", 0.0746, 0.4828, 0.1193], ["Sb", "8f", 0.2142, 0.4727, 0.0423], ["Sb", "8f", 0.2142, 0.0449, 0.7921], ["S", "8f", 0.0387, 0.0023, 0.672], ["S", "8f", 0.0387, 0.4982, 0.4221], ["S", "8f", 0.0924, -0.0022, 0.5596], ["S", "8f", 0.0923, 0.4999, 0.3096], ["S", "8f", 0.1822, 0.4846, 0.2286], ["S", "8f", 0.1823, 0.0059, 0.9787], ["S", "8f", 0.2225, 0.0103, 0.6486], ["S", "8f", 0.2224, 0.4933, 0.8986]], "relaxed_in": "r²SCAN+rVV10", "starting_structure": "a measured one from the Crystallography Open Database"}, "ground_state": {"method": "r²SCAN+rVV10", "program": "dft", "energy_above_hull_meV_per_atom": 0, "magnetic_order": "none"}, "notes_on_the_results": {"notes": ["We haven't compared a gradient at Hg1 and Hg2 with measurement, so the known error doesn't cover it.", "Where the asymmetry is near 1, Vzz's sign and axis say little."]}, "run_times": {"this_property": ["r²SCAN+rVV10 single point with electric field gradients (52 atoms, 40 k-points): 61 s on 16 vCPUs (Intel Xeon)."]}}